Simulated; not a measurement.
{"formula": "SrFeGe2", "space_group": "P2_1/m", "property": "magnetic ground state among collinear orders", "method": {"name": "r²SCAN", "program": "dft", "known_error": "On metals of V to Ni other than oxides and halides in our tests, it told rightly whether a magnet has a net moment or is an antiferromagnet in 82 of 96, made strong magnets' net moments 14% too large on average, and gave moments to 13 of 22 that have no magnetic order. Its competing phases and elements may have used any of our builds. Put on one zero, their energies agreed within 0.13 meV per atom in nine of ten, but about one magnetic run in fifty ended in another state."}, "notes": ["The moments are spins alone, and a site's is that within a sphere whose radius is about 0.4 of its atom's shortest bond.", "A label such as Ge2 counts that element's sites, in the structure's order.", "r²SCAN puts the magnetic metals Cr, Fe and Co too low in energy beside many of their compounds, so one that has been made can seem unstable, most of all where that element is among its competing phases.", "Plain r²SCAN's moments in the antiferromagnetic metals that we tested were about right where the measured ones are large, but 1 to 2 μB too high where those are about 2 μB or less. Plain r²SCAN also gives moments, small or large, to many metals that have no magnetic order."], "caution": "Some of these results are doubtful; see the notes after them.", "values": {"magnetic_order": "antiferromagnetic", "kind_of_order_is_decided_in_this_method": true, "net_moment_μB_per_formula_unit": 0.0, "site_moments_μB": {"Fe": [2.65, -2.65], "Ge2": [0.04, -0.04]}, "list_of_orders": [{"order": "the ground state's order (spins opposed in half of the Fe–Fe pairs at 3.90 Å, none at 4.25 Å and all at 6.72 Å)", "energy_meV_per_magnetic_atom": -26}, {"order": "spins opposed in half of the Fe–Fe pairs at 3.90 Å, none at 4.25 Å and none at 6.72 Å", "energy_meV_per_magnetic_atom": -18.8}, {"order": "spins opposed in half of the Fe–Fe pairs at 3.90 Å, all at 4.25 Å and half at 6.72 Å", "energy_meV_per_magnetic_atom": -14.6}, {"order": "spins opposed in all of the Fe–Fe pairs at 3.90 Å, none at 4.25 Å and all at 6.72 Å", "energy_meV_per_magnetic_atom": -9.6}, {"order": "parallel spins", "energy_meV_per_magnetic_atom": 0}]}, "structure": {"cell": {"a": 4.566, "b": 4.205, "c": 9.01, "beta": 103.82}, "sites": [["Sr", "2e", 0.0989, 0.25, 0.2053], ["Fe", "2e", 0.3373, 0.25, 0.634], ["Ge", "2e", 0.46, 0.25, 0.9131], ["Ge", "2e", 0.7763, 0.25, 0.506]], "relaxed_in": "r²SCAN", "starting_structure": "a guess, made by putting other elements into another crystal's structure, and relaxing or resizing it with learned potentials"}, "ground_state": {"method": "r²SCAN", "program": "dft", "energy_above_hull_meV_per_atom": 121}, "notes_on_the_results": {"notes": ["By their coarse meshes of k-points, the list's energies can be several meV off.", "The crystal's relaxation began in space group Cmcm with 8 atoms in the primitive cell, and didn't keep that symmetry.", "Spins are parallel out to 3.76 Å, and opposed in all of the Fe–Fe pairs at 4.02 Å and in none at 4.20 Å. The spins form alternating (101) layers, 3.6 Å apart.", "This is the lowest state found from nine collinear starts. The list's distances and energies, per Fe, are from rougher runs with fewer k-points, on the structure to which parallel spins first relaxed. With the two compared states relaxed and with the full k-points, this state lies 24 meV per Fe below parallel spins. The list leaves out further states, from −3.8 up.", "Parallel spins gain 15.6 meV per Fe by a distortion that changes the crystal's symmetry, to which an opposed order led, and the comparison allows for that."]}}